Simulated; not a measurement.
{"material": "amorphous Ge₂₅As₂₂Se₅₃", "family": "selector and phase-change alloys", "design": {"base": "Se", "second": "As", "second_percent": 22, "third": "Ge", "third_percent": 25, "fourth": null, "fourth_percent": 0}, "nominal_atomic_percent": {"As": 22.0, "Ge": 25.0, "Se": 53.0}, "method": "One cell of this glass, which learned potentials quenched from the melt and DFT then relaxed. One cell's values scatter about the glass's. The melts were cooled under a load, which was chosen to bring six trial glasses near their measured densities. So fast a quench leaves more disorder than a real glass has, and the composition may really crystallise or unmix. VASP then calculated the cells in r²SCAN+rVV10 at one k-point, without spin. A cell counts as relaxed if no force is over 0.15 eV/Å. A learned potential proposes how the ions follow a strain or a field, and directions in which it slides are pinned. That can leave one cell's modulus a fifth too high. The moduli are Voigt's averages, an upper bound. Neighbours are counted within 0.4 Å of the sum of their covalent radii but not across four-membered rings, and their means are over the atoms. The mean bond length averages each kind of bond's median. The formation energy is from the elements' crystals and molecules, whose runs had their own cutoff and k-meshes, with no correction. The electrons' responses are plain r²SCAN's. The spectrum is of independent electrons on a finer mesh, with the empty bands raised by HSE06's shift. Tauc's line is fitted where α is 100,000 to 400,000 per cm. The index is at 1550 nm, from that spectrum alone. The index leaves out the defects' absorption, below the Tauc gap or under 0.25 eV in r²SCAN. A nearly gapless cell's index can be a fifth from the others'.", "check_against_measurements": {"summary": "Against measurements on chalcogenide films and glasses, this method's mean error, and its root-mean-square error in a change, were: density 3% low and 4% (32 cases, and 1 with no value); Young's modulus 14% low and 20% (32 cases); index 7% high and 11% (18 cases); dielectric constant κ 4% high and 24% (8 cases, and 2 with no value); Tauc gap 22% low and 29% (27 cases). Over amorphous materials of all sorts, they were 1% high and 2% for 50 bond lengths, and 1% high and 13% for 53 coordination numbers. Between like materials the Tauc gap did no better than predicting no change. There were too few cases to judge dielectric constant κ. No formation energy or thermal conductivity was compared.", "properties": {"density": {"bar": "met", "least_change_taken_as_resolved": "10%"}, "Young's modulus": {"bar": "missed, with an error in a change of 20%, against a bar of 13% and 44% for predicting no change", "least_change_taken_as_resolved": "22%"}, "refractive index": {"bar": "missed, with an error in a change of 11%, against a bar of 3.5% and 22% for predicting no change", "least_change_taken_as_resolved": "13%"}, "mean bond length": {"bar": "missed, with an error in a change of 2.7% among films, against a bar of 2% and 22% for predicting no change", "least_change_taken_as_resolved": "4%"}, "mean coordination number": {"bar": "missed, with an error in a change of 13% (15% among films), against a bar of 10% and 69% for predicting no change", "least_change_taken_as_resolved": "17%"}}, "failed": {"Tauc gap, between like materials": "an error in a change of 29%, against a bar of 9% and 24% for predicting no change"}}, "atoms_in_the_cell": {"As": 22, "Ge": 25, "Se": 53}, "density_g_per_cm3": 4.37, "youngs_modulus_gpa": 18.92, "mean_coordination": 2.72, "mean_bond_length_angstrom": 2.41, "formation_energy_ev_per_atom": -0.123, "static_dielectric_constant": 9.888, "refractive_index": 2.771, "tauc_gap_ev": 1.469, "bulk_modulus_gpa": 15.392, "shear_modulus_gpa": 7.304, "electronic_dielectric_constant": 7.253, "hse06_gap_between_levels_at_gamma_ev": 1.149, "failures": [], "structure_from_the_learned_potential": {"cubic_cell_side_angstrom": 14.132, "positions_angstrom": {"As": [[9.04, 5.766, 13.848], [4.605, 10.911, 5.388], [7.29, 5.332, 1.423], [2.054, 10.161, 12.416], [9.811, 6.419, 4.045], [0.742, 10.451, 10.307], [5.384, 10.152, 3.137], [3.023, 7.128, 11.137], [4.467, 4.406, 13.15], [7.764, 12.948, 7.87], [5.591, 6.437, 14.077], [13.707, 0.603, 4.929], [7.273, 6.367, 12.238], [5.395, 9.62, 13.458], [13.808, 11.408, 0.756], [9.612, 0.611, 1.787], [4.347, 10.815, 11.66], [8.317, 2.427, 0.662], [5.302, 2.206, 7.012], [2.225, 5.372, 13.537], [1.307, 13.97, 10.529], [7.572, 7.075, 3.154]], "Ge": [[9.43, 13.482, 12.517], [11.113, 9.867, 7.259], [1.954, 11.059, 2.92], [14.0, 5.528, 3.392], [2.583, 2.373, 3.414], [12.318, 6.051, 1.662], [12.026, 1.399, 12.867], [12.928, 6.82, 8.871], [4.586, 2.998, 1.002], [5.598, 7.985, 8.772], [6.137, 13.62, 10.949], [9.618, 8.027, 0.396], [0.496, 3.751, 0.141], [8.749, 1.713, 12.501], [3.221, 6.68, 2.113], [13.253, 3.872, 6.774], [7.132, 2.361, 8.792], [7.246, 5.296, 6.854], [9.606, 11.798, 4.596], [1.941, 8.498, 9.357], [1.241, 1.506, 7.899], [6.834, 13.632, 5.606], [12.446, 12.569, 5.184], [10.341, 8.361, 10.249], [7.222, 8.846, 12.108]], "Se": [[11.449, 11.867, 3.128], [6.263, 1.3, 1.017], [9.527, 9.559, 12.691], [11.793, 1.295, 1.102], [10.584, 2.92, 11.661], [5.513, 13.323, 8.697], [12.689, 5.666, 5.354], [8.036, 4.55, 8.986], [0.759, 7.347, 7.661], [2.26, 10.547, 5.198], [2.895, 1.407, 9.57], [11.017, 7.491, 7.561], [12.464, 4.475, 8.927], [6.807, 7.591, 6.732], [12.811, 5.186, 13.677], [2.075, 12.12, 9.204], [1.459, 3.606, 6.804], [3.941, 11.39, 1.708], [2.842, 1.43, 1.12], [7.626, 12.588, 3.626], [3.789, 9.379, 8.156], [5.015, 4.503, 6.614], [4.784, 6.071, 9.882], [9.239, 9.784, 5.736], [10.503, 4.742, 2.467], [8.067, 12.25, 11.064], [8.037, 9.026, 1.852], [4.395, 13.207, 12.443], [13.214, 10.633, 6.378], [6.91, 1.852, 5.276], [6.611, 1.934, 11.255], [12.089, 1.867, 6.243], [7.279, 9.336, 9.763], [9.023, 12.743, 0.574], [1.598, 5.22, 11.2], [4.569, 7.971, 3.705], [11.705, 8.329, 1.506], [0.215, 1.9, 12.79], [10.411, 13.312, 6.216], [8.836, 4.55, 5.243], [10.79, 10.7, 9.412], [8.915, 0.883, 8.426], [0.638, 9.442, 1.814], [12.727, 7.713, 10.989], [11.717, 13.38, 11.871], [1.676, 6.822, 4.022], [0.538, 12.921, 2.464], [13.559, 0.786, 9.234], [1.404, 12.221, 13.403], [4.264, 4.317, 2.994], [1.413, 13.95, 6.254], [0.296, 3.281, 2.575], [4.53, 13.292, 5.215]]}}, "structure_relaxed_by_dft": {"cubic_cell_side_angstrom": 14.271, "positions_angstrom": {"As": [[9.115, 5.882, 13.898], [4.674, 10.966, 5.495], [7.404, 5.409, 1.33], [2.159, 10.288, 12.713], [9.77, 6.513, 4.013], [0.842, 10.506, 10.57], [5.416, 10.115, 3.236], [3.136, 7.249, 11.305], [4.505, 4.285, 13.282], [7.814, 13.05, 7.953], [5.64, 6.389, 14.065], [13.757, 0.675, 5.017], [7.344, 6.433, 12.251], [5.457, 9.772, 13.589], [13.953, 11.663, 0.928], [9.745, 0.637, 1.722], [4.392, 10.914, 11.798], [8.446, 2.481, 0.643], [5.328, 2.192, 7.171], [2.297, 5.338, 13.733], [1.389, 14.039, 10.594], [7.582, 7.2, 3.048]], "Ge": [[9.499, 13.686, 12.595], [11.238, 10.01, 7.342], [2.002, 11.21, 3.059], [14.12, 5.536, 3.38], [2.632, 2.399, 3.499], [12.437, 6.107, 1.654], [12.157, 1.425, 12.942], [13.015, 6.96, 8.964], [4.675, 2.945, 1.038], [5.646, 8.026, 8.855], [6.158, 13.767, 11.039], [9.728, 8.139, 0.299], [0.496, 3.756, 0.085], [8.836, 1.79, 12.595], [3.416, 6.624, 2.21], [13.392, 3.958, 6.876], [7.202, 2.387, 8.886], [7.298, 5.315, 6.886], [9.709, 11.945, 4.659], [2.021, 8.585, 9.526], [1.301, 1.546, 7.947], [6.863, 13.717, 5.681], [12.522, 12.792, 5.31], [10.35, 8.419, 10.324], [7.216, 8.911, 12.214]], "Se": [[11.57, 12.091, 3.21], [6.411, 1.297, 0.996], [9.591, 9.645, 12.69], [11.942, 1.312, 1.038], [10.715, 2.988, 11.796], [5.555, 13.454, 8.755], [12.697, 5.567, 5.285], [8.211, 4.524, 8.963], [0.765, 7.462, 7.844], [2.314, 10.673, 5.336], [2.967, 1.324, 9.611], [11.193, 7.626, 7.54], [12.53, 4.612, 8.987], [6.95, 7.626, 6.859], [12.997, 5.244, 13.805], [2.121, 12.133, 9.316], [1.465, 3.726, 6.987], [3.998, 11.358, 1.803], [2.994, 1.316, 1.289], [7.692, 12.677, 3.696], [3.798, 9.334, 8.133], [5.07, 4.502, 6.713], [4.773, 6.119, 9.935], [9.377, 9.915, 5.793], [10.508, 4.879, 2.377], [8.099, 12.395, 11.211], [8.164, 9.138, 1.784], [4.4, 13.39, 12.51], [13.335, 10.896, 6.514], [6.907, 1.813, 5.394], [6.674, 1.946, 11.344], [12.259, 1.894, 6.53], [7.221, 9.484, 9.867], [9.218, 12.893, 0.523], [1.642, 5.38, 11.389], [4.459, 8.005, 3.977], [11.862, 8.396, 1.368], [0.205, 1.95, 12.813], [10.448, 13.476, 6.304], [8.735, 4.604, 5.124], [10.817, 10.78, 9.503], [8.949, 0.865, 8.498], [0.573, 9.654, 1.97], [12.729, 7.807, 11.102], [11.79, 13.556, 11.934], [1.69, 6.841, 3.961], [0.623, 13.133, 2.653], [13.788, 0.756, 9.276], [1.349, 12.376, 13.565], [4.43, 4.224, 3.061], [1.476, 14.218, 6.187], [0.342, 3.305, 2.509], [4.558, 13.344, 5.263]]}}, "run_times": ["melt and quench on a learned NEP in LAMMPS, and an anneal on PET-MAD-S 1.6, 6 runs (100 atoms): 1,054 to 1,286 s each on 4 vCPUs (AMD EPYC).", "r²SCAN+rVV10 relaxation in VASP, 6 runs (100 atoms): 457 to 1,302 s each on 16 vCPUs (AMD EPYC, Intel Xeon).", "r²SCAN response to a field in VASP, 4 runs (100 atoms): 1,257 to 2,899 s each on 16 vCPUs (AMD EPYC, Intel Xeon).", "r²SCAN+rVV10 force constants in VASP, 4 runs (100 atoms): 488 to 794 s each on 16 vCPUs (AMD EPYC).", "r²SCAN+rVV10 elastic constants in VASP, 5 runs (100 atoms): 843 to 1,632 s each on 16 vCPUs (AMD EPYC).", "HSE06 levels in VASP, 4 runs (100 atoms): 219 to 263 s each on 16 vCPUs (AMD EPYC, Intel Xeon).", "r²SCAN optical spectrum in VASP, 4 runs (100 atoms): 509 to 682 s each on 16 vCPUs (AMD EPYC).", "r²SCAN+rVV10 elastic constants in VASP, with no result: 329 s on 16 vCPUs (Intel Xeon)."]}